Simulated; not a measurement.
{"title": "Diffusion of Ge through RuAl, by Ru vacancies", "series": ["Ge in intermetallic compounds, on a host atom's site", "Guests in RuAl, on the Ru site"], "method": "Plane-wave PAW DFT in our DFT code, in a neutral periodic cell of the ideal crystal, of fixed size, at 0 K, with no zero-point energy or spin–orbit coupling. The learned potential PET-MAD-S 1.6 proposed starting structures, and gives none of the values. r²SCAN relaxed them with quicker settings: a 2×2×2 k-mesh, a smearing of 0.2 eV, coarser grids, larger cores for a host's late metals, and plane waves that fade out around 390 eV. r²SCAN's energies are single points at those structures, on a 5×5×5 mesh (interpolated from a coarser one) with that cutoff at 450 eV and a search for lower electronic and magnetic states, and are extrapolated from a smearing of 0.1 eV to none. PBEsol, RPBE and optB86b-vdW gave single points on the coarse mesh, with spin only where r²SCAN has moments and with those structures stretched to each one's own lattice, and take r²SCAN's correction for the mesh.", "search": "The potential found 8 forms and tried 63 paths between them. r²SCAN then made 9 relaxations, screened the saddles that could matter by single points, and made 4 climbing-image elastic bands, from bent starts. No saddle's vibrations were calculated. The search allows one vacancy, within 5.4 Å of the guest, and at most one host atom on a wrong site, so it leaves out clusters of vacancies. This is diffusion through the perfect lattice, while in a real film grain boundaries are often much faster.", "definitions": "The migration barrier is the highest saddle of the lowest path found on which the guest can travel without end, over the defect's lowest form. The pair has to travel as a whole, so the vacancy must also get round the guest, or leave it and come back. A binding energy is positive where the two attract. The activation energies are the highest saddle over the lone guest on its site, with and without the cost of making the vacancy, and hold at low temperature while few guests are paired. But where a vacancy costs less than the binding energy, most guests on these sites are paired in equilibrium, so the one with equilibrium vacancies counts from the pair, and equals the migration barrier. Clusters aren't allowed for. A guest that prefers another sort of site has to pay that difference too. A removed host atom goes to a reservoir at either of two limits. Each is where the host meets that pure element (hexagonal close-packed Ru; face-centred cubic Al) or, if that comes first, where the other element's vacancies cost nothing. Each method has its own limits, which are named as in r²SCAN. These are outer bounds, which ignore antisites, the host's other compounds and any that the guest would form. A relaxation volume is by how much the defect would swell a free crystal, and directions are on the conventional cell's three axes.", "known_errors": "Against measurements, the main method's activation energies with equilibrium vacancies, taken at a pure element's chemical potential or midway between the two and not at these records' narrower limits, were 51% off on average (2.25 eV, and at worst 101% too high, for Mo in MoSi₂) for 10 cases in TiC, ZrC, NbC, NiAl, MoSi₂, TiSi₂, CoSi₂ and TiN, and 9 were too high. That misses our mark for the values. The other functionals erred alike. The cell's size and the search's limits explain a part. The rest, which wasn't tested, is probably that real samples are off stoichiometry, and diffuse by clusters of defects or along boundaries. So diffusion in a real film may be many decades faster. The barrier wasn't checked apart from the other terms. In tests, a final mesh 1.6 times as dense moved 9 barriers by 0.01 eV on average (0.4% of their size, and 0.03 eV at most), and 21 vacancies' formation energies by 0.03 eV on average (1.4% of their size, and 0.13 eV at most). Cells of twice the size moved 14 barriers by 0.09 eV on average (3.0% of their size, and 0.39 eV at most), and 12 vacancies' formation energies by 0.07 eV on average (2.3% of their size, and 0.29 eV at most). VASP in our DFT code's place moved 7 barriers by 0.01 eV on average (0.3% of their size, and 0.02 eV at most), and 4 vacancies' formation energies by 0.01 eV on average (0.3% of their size, and 0.02 eV at most). The search can miss a lower path or form. Of 53 routes that a test searched again, twice as hard and with other potentials, 4 ended with a saddle or a resting form over 0.1 eV lower, and 2 with one that much higher, by up to 23% of the barrier. Binding energies are less sure in proportion. The denser mesh moved 7 of them by 0.03 eV on average (9% of their size, and 0.06 eV at most), and the larger cells moved 10 by 0.04 eV (10%, and 0.14 eV at most).", "doubts": ["Some of these results are doubtful; see the notes after them."], "host": {"name": "RuAl", "structure": "CsCl type", "space_group": "Pm-3m (221)", "r²SCAN lattice constants, Å": [2.983, 2.983, 2.983], "r²SCAN bulk modulus, GPa": 220, "supercell": "108 sites, at least 12.66 Å from their images", "formation energy, eV per atom": {"r²SCAN": -0.71, "PBEsol": -0.63, "RPBE": -0.63, "optB86b-vdW": -0.63}, "r²SCAN mean Bader charges, e": {"Ru": -2.12, "Al": 2.12}, "r²SCAN chemical potentials, in eV from the pure elements'": {"Ru-rich": {"Ru": 0.0, "Al": -1.42}, "Al-rich": {"Ru": -1.42, "Al": 0.0}}}, "values": {"migration barrier, eV": {"r²SCAN": 2.31, "PBEsol": 2.39, "RPBE": 2.16, "optB86b-vdW": 2.26}, "vacancy's formation energy, eV": {"against pure Ru": {"r²SCAN": 1.78, "PBEsol": 1.76, "RPBE": 1.62, "optB86b-vdW": 1.69}, "Ru-rich": {"r²SCAN": 1.78, "PBEsol": 1.76, "RPBE": 1.62, "optB86b-vdW": 1.69}, "Al-rich": {"r²SCAN": 0.35, "PBEsol": 0.51, "RPBE": 0.35, "optB86b-vdW": 0.44}}, "activation energy with equilibrium vacancies, eV": {"Ru-rich": {"PBEsol": 3.55, "RPBE": 3.22, "optB86b-vdW": 3.43}, "Al-rich": {"r²SCAN": 2.31, "PBEsol": 2.39, "RPBE": 2.16, "optB86b-vdW": 2.26}}, "r²SCAN binding energy of a pair 5.17 Å apart, partly with the quicker settings, eV": 0.2, "the path's highest hop that moves the guest": {"in which": "an atom of Al moves 2.53 Å and the guest moves 2.52 Å", "its top over the lowest pair, eV": {"r²SCAN": 1.95, "PBEsol": 1.72, "RPBE": 1.6, "optB86b-vdW": 1.62}}, "directions": "That barrier is for travel in all three dimensions."}, "rates": {"about": "Each is log₁₀ of a rate in s⁻¹, as ν exp(−E/kT) with that functional's energy. ν is 3.6 THz, the frequency in a sine-shaped well of the limiting hop's r²SCAN height, length and mass. That leaves out the entropy and the number of equivalent hops, which can add two or more decades, and an error of 0.1 eV is 0.75 decades at 400 °C.", "one pair's passages over the highest saddle": {"100 °C": {"r²SCAN": -18.7, "PBEsol": -19.7, "RPBE": -16.6, "optB86b-vdW": -17.9}, "400 °C": {"r²SCAN": -4.8, "PBEsol": -5.3, "RPBE": -3.6, "optB86b-vdW": -4.3}, "800 °C": {"r²SCAN": 1.7, "PBEsol": 1.3, "RPBE": 2.4, "optB86b-vdW": 2.0}}}, "the lowest form, in r²SCAN": {"form": "The guest is on a site of Al, 0.13 Å from its centre. Empty or shared site: Ru (2.6 Å from the guest). An atom of Al (2.8 Å from the guest) stands on a site of Ru.", "guest's nearest atoms' distances, Å": {"Ru": [2.46, 2.49, 2.5, 2.51, 2.51, 2.52], "Al": [2.83, 2.92, 2.93, 2.98, 3.16, 3.16, 3.2]}, "guest's Bader charge, e": 0.08, "guest's Bader volume, Å³": 14.5, "guest's moment, μB": 0.0, "relaxation volume, Å³": 2.7, "atoms around the guest (x y z from it, Å)": "Ru 1.42 1.42 -1.43; Ru -1.55 1.35 -1.42; Ru 1.35 -1.55 -1.41; Ru -1.55 1.22 1.54; Ru 1.22 -1.55 1.54; Ru 1.41 1.40 1.55; Al -1.58 -1.58 1.73; Al -0.08 2.92 0.08; Al 2.92 -0.09 0.08; Al -0.05 -0.06 -2.98; Al -3.16 -0.01 0.01; Al -0.01 -3.16 0.00; Al 0.01 0.01 3.20"}, "the highest saddle, in r²SCAN": {"on a hop in which": "an atom of Ru moves 2.87 Å", "that atom's nearest atoms' distances, Å": {"Ge": [2.36], "Al": [2.38, 2.39, 2.39]}, "guest's nearest atoms' distances, Å": {"Ru": [2.36, 2.4, 2.42, 2.46, 2.5, 2.51], "Al": [2.77, 2.79, 2.94, 3.0]}, "guest's Bader charge, e": 0.07, "guest's Bader volume, Å³": 13.1, "guest's moment, μB": 0.0, "relaxation volume, Å³": 6.4, "atoms around the guest (x y z from it, Å)": "Ru -0.10 -1.71 1.63; Ru 1.47 1.28 -1.41; Ru -1.58 1.16 -1.41; Ru 1.41 1.22 1.61; Ru -1.50 1.20 1.60; Ru 1.26 -1.71 -1.33; Al -1.56 -1.73 -1.51; Al -0.06 2.79 0.09; Al 2.93 -0.24 0.10; Al 0.03 -0.13 -2.99; Al -3.11 -0.16 0.19; Al -0.05 -0.04 3.32; Al -0.01 -3.45 0.00"}, "path": {"about": "Energies here are r²SCAN's with the quicker settings, over form A, which is the lowest with the final ones. These hops can be repeated without end, and each round advances the guest by 2.11 Å along [1 -1 0] on average.", "forms": {"A": {"energy, eV": 0.0, "form": "The guest is on a site of Al, 0.13 Å from its centre. Empty or shared site: Ru (2.6 Å from the guest). An atom of Al (2.8 Å from the guest) stands on a site of Ru."}, "B": {"energy, eV": 0.13, "form": "The guest is on a site of Al, 0.16 Å from its centre. Empty or shared site: Ru (2.5 Å from the guest). An atom of Al (2.7 Å from the guest) stands on a site of Ru."}, "C": {"energy, eV": 0.58, "form": "The guest is on a site of Ru, 0.02 Å from its centre. Empty site: Ru (4.2 Å from the guest)."}}, "hops": [{"from": "A", "to": "B", "in which": "an atom of Ru moves 2.87 Å", "top, eV": 2.23}, {"from": "B", "to": "C", "in which": "an atom of Al moves 2.53 Å and the guest moves 2.52 Å", "top, eV": 1.92}, {"from": "C", "to": "B", "in which": "an atom of Al moves 2.53 Å and the guest moves 2.52 Å", "top, eV": 1.92}, {"from": "B", "to": "B", "in which": "an atom of Al moves 2.57 Å and an atom of Al moves 2.57 Å", "top, eV": 2.11}, {"from": "B", "to": "A", "in which": "an atom of Ru moves 2.87 Å", "top, eV": 2.23}]}, "notes_on_the_results": {"doubts": ["A host atom's hop limits the path, and atoms can take wrong sites well under its top. Cycles with two host atoms on wrong sites weren't tried, so the barrier is an upper bound.", "The host's atoms are arranged otherwise in the lowest pair than round the lone vacancy. The other methods take r²SCAN's choice for each, which may itself make their binding energies differ."]}, "run_times": ["r²SCAN relaxation of the perfect supercell, in our DFT code (108 atoms): 33 s on 16 vCPUs (AMD EPYC).", "r²SCAN single points at the full cutoff, on the fine mesh with a search for lower electronic states, and on the coarse mesh, in our DFT code, 9 runs (107 to 108 atoms): 848 to 2,563 s each on 16 vCPUs (AMD EPYC, Intel Xeon).", "single points in PBEsol, RPBE, optB86b-vdW, in our DFT code, 4 runs (107 to 108 atoms): 70 to 841 s each on 8 vCPUs (AMD EPYC).", "relaxations of a reference crystal or molecule in each functional, in our DFT code, 8 runs (1 to 8 atoms): 5 to 20 s each on 8 vCPUs (AMD EPYC).", "a search for forms and paths with the learned potential PET-MAD-S 1.6, which only proposes structures (107 atoms): 686 s on 8 vCPUs (Intel Xeon).", "a stretch of the search for the lowest path, which is many r²SCAN relaxations and elastic bands, in our DFT code (107 atoms): 1,847 s on 16 vCPUs (Intel Xeon).", "a search for single sites' forms with the learned potential PET-MAD-S 1.6, which only proposes structures, 2 runs (107 to 108 atoms): 43 to 161 s each on 4 vCPUs (AMD EPYC).", "r²SCAN relaxations of one site, in our DFT code, 2 runs (107 to 108 atoms): 33 to 70 s each on 8 vCPUs (AMD EPYC)."]}